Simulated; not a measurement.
{"step": "SiCH3* → CH3* + Si*", "face": "CoSi(100)", "about": "Part of a network of reactions for the thermal atomic layer deposition of CoSi on itself. The slab was cut from the crystal at rev-vdW-DF2's lattice (a = 4.419 Å), and is 7.5 Å thick, with its lowest 50% of atoms held and Co and Si outermost. In rev-vdW-DF2 it had the lowest surface energy, by only 1 to 3%, of 29 endings of 6 low-index faces that aren't polar, each in its smallest cell, at chemical potentials midway between those of the film's equilibria with its two neighbouring solids. In rev-vdW-DF2's tests of this slab with Cl, CO and an adatom, a finer k-mesh than the energies' moved an energy of adsorption by up to 0.008 eV (0.5%), a wider cell (where the site was the same) by 0.005 eV (0.3%), and more held layers by 0.01 eV (0.7%), where the percentages are of those energies' mean size. The clean slab has no moment in rev-vdW-DF2, but r²SCAN+rVV10 has a magnetic state that is 20 meV an atom lower, which isn't used.", "method": "Plane-wave PAW DFT in our DFT code. rev-vdW-DF2 made the structures and vibrations, from starts that learned potentials proposed, and r²SCAN+rVV10, optB88-vdW and RPBE are single points on those structures. optB88-vdW is close kin to rev-vdW-DF2, so their agreement shows little, and RPBE has no dispersion, so it binds large fragments too weakly. A star marks what is adsorbed. Each fragment is alone in its cell on a clean face, where a film that grows is crowded and rough. Energies are electronic, with no zero-point energy unless they say so. The slab is Co48Si48, with its lowest 48 atoms held, in a cell of 1.17 nm² by 25 Å, with a dipole correction. Its k-mesh is 2×2 shifted for structures and 3×3 for energies, which are extrapolated from a Gaussian smearing of 0.2 eV. Each energy had a search for lower electronic states. rev-vdW-DF2's also tested for a magnet, and the other methods have spin only where it found one. Wavenumbers are with the slab held still, so by the reduced mass the stretch of a bond to one of its atoms is too low, by up to about half where that atom is much the lighter. Reactants and products are each at their lowest found, and apart, from runs that aren't among those timed here. Atoms count as bonded within 1.22 times the sum of their covalent radii plus 0.1 Å, and hollows of different stacking aren't told apart.", "search": "The learned potential PET-MAD began 18 scans and 40 guesses with the bonds half made, and refined the lowest, which it also tried at 24 other places. Another learned potential climbed from 32 copies of the lowest tops. DFT tried 4 of the lowest paths, and a lower one may exist. Moves between sites and conformers are taken to be faster than the step. One calculator jumped between all these structures, which is the likely cause of any warning on its trajectory's energy.", "known_errors": ["Against 15 barriers of small molecules on Ru, Rh, Ir and NiAl, derived from measurements (three are those of functionals that match molecular beams, one of them RPBE), the mean absolute error was 0.41 eV (46% of the mean size) in rev-vdW-DF2, 0.50 (55%) in r²SCAN+rVV10, 0.35 (39%) in optB88-vdW and 0.16 (18%) in RPBE. On average rev-vdW-DF2 put the 7 from the gas 0.56 eV (77%) too low, the 5 splittings on the surface 0.29 eV (31%) too low and the 3 recombinations 0.28 eV (22%) too high. In rev-vdW-DF2, 29 differences between them of over 0.2 eV (0.87 on average) were 58% off, and 86% had the right sign. So rev-vdW-DF2 missed our pass mark (0.2 eV and 25%, with differences under 50% off and 85% right in sign). RPBE met it. Trends between faces are barely tested. No measured case had a halogen, a precursor or a large ligand, or was on Mo or a silicide.", "A random 162 steps were searched again on PET-MAD alone, about three times as hard and from another seed. In rev-vdW-DF2 its top was over 0.1 eV lower (about 14% of a typical barrier) in 24, and that much higher in 11. Only 10 of the lower ones were converged saddles that lead to the products, and those were at most 0.5 eV lower.", "As a test of the program alone, VASP made r²SCAN+rVV10 single points on the same structures for 1099 steps of smaller fragments without spin. Its barriers differed from our DFT code's by a mean 0.004 eV (0.6% of their mean size), and by at most 0.03."], "outcome": "The top is a saddle that was converged on DFT's forces, with a negative curvature along its mode. DFT relaxations from its two sides gave the structures before and after it. Those could stop at 0.05 eV/Å, so either may be a shelf and no true minimum.", "top_above_the_reactants_eV": {"rev-vdW-DF2": 0.9, "r²SCAN+rVV10": 1.08, "optB88-vdW": 0.88, "RPBE": 1.01, "range": "0.20 eV, 21% of their mean size (0.20 eV without RPBE)"}, "reaction_energy_eV": {"rev-vdW-DF2": 0.19, "r²SCAN+rVV10": 0.23, "optB88-vdW": 0.2, "RPBE": 0.33, "range": "0.14 eV, 59% of their mean size (0.04 eV without RPBE)", "signs": "agree"}, "rates": {"about": "By transition-state theory, at kT/h over the highest in free energy of the top and the two sides, with no tunnelling, diffusion or count of equivalent paths. Where two fragments meet, a constant is per site, and is to be multiplied by both coverages. The adsorbate's atoms vibrate harmonically on a rigid slab, with imaginary modes and those under 50 cm⁻¹ raised to that, which understates the entropy of what is loosely bound.", "°C": [200, 300, 400], "forward": {"rev-vdW-DF2_zero_point_change_to_the_top_eV": -0.05, "rev-vdW-DF2_prefactor_over_the_top_at_300_°C_per_s": "2.9e+12", "log10_rate_constant_per_s": {"rev-vdW-DF2": [3.4, 5.0, 6.1], "r²SCAN+rVV10": [1.5, 3.4, 4.8], "optB88-vdW": [3.6, 5.2, 6.3], "RPBE": [2.3, 4.1, 5.3], "range": [2.1, 1.8, 1.5], "range_without_RPBE": [2.1, 1.8, 1.5]}}, "backward": {"rev-vdW-DF2_zero_point_change_to_the_top_eV": -0.03, "rev-vdW-DF2_prefactor_over_the_top_at_300_°C_per_s": "1.1e+13", "log10_rate_constant_per_s": {"rev-vdW-DF2": [5.7, 7.0, 8.0], "r²SCAN+rVV10": [4.2, 5.8, 6.9], "optB88-vdW": [6.0, 7.3, 8.2], "RPBE": [6.0, 7.2, 8.1], "range": [1.8, 1.5, 1.3], "range_without_RPBE": [1.8, 1.5, 1.3]}}}, "in_rev-vdW-DF2": {"apart": {"SiCH3*": "Si to 2 Co and 2 Si", "CH3*": "C to 1 Co and 1 Si; H to 1 Co", "Si*": "Si to 3 Co and 2 Si"}, "along_the_path": {"before": {"eV_against_the_top_on_the_structures_mesh": -0.28, "parting_C1–Si5_Å": 1.95, "bonded": "C to 1 Co; H to 1 Co; Si to 3 Co and 2 Si"}, "top": {"eV_against_the_top_on_the_structures_mesh": 0.0, "parting_C1–Si5_Å": 2.4, "bonded": "C to 1 Co; Si to 3 Co and 2 Si"}, "after": {"eV_against_the_top_on_the_structures_mesh": -0.2, "parting_C1–Si5_Å": 3.5, "bonded": "C to 1 Co; Si to 2 Co and 2 Si"}}, "at_the_top": {"bonds_to_the_slab_Å": {"C1–Co(s)": [2.06], "Si5–Si(s)": [2.39, 2.4], "Si5–Co(s)": [2.55, 2.64, 2.77]}, "own_bonds_Å": {"C1–H2": 1.11, "C1–H3": 1.1, "C1–H4": 1.1, "C1–Si5": 2.4}, "bader_charge_e": 0.06, "bader_charges_e": {"C1": -0.35, "H2": 0.03, "H3": 0.01, "H4": 0.01, "Si5": 0.35}, "work_function_eV": {"clean": 4.79, "with_it": 4.77}, "d_band_centre_of_the_bonded_atoms_when_clean_eV": -1.15, "largest_move_of_a_slab_atom_Å": 0.29, "wavenumbers_cm-1": "254i 89 131 218 225 281 363 475 734 1127 1350 1392 2854 2972 3027", "structure_Å": "C1 0.00 0.00 2.21; H2 1.01 0.42 2.04; H3 0.12 -0.92 2.80; H4 -0.58 0.74 2.77; Si5 -2.13 -0.70 1.35; Co(s) 0.00 0.02 0.14; Co(s) -3.70 -0.37 -0.91; Si(s) -1.53 -1.37 -0.88; Si(s) -2.20 1.34 0.10; Co(s) -3.03 -2.80 0.03"}}, "run_times": ["a search for a fragment's poses with the learned potential PET-MAD (101 atoms): 264 s on 16 vCPUs (AMD EPYC).", "a search for a step's saddles with the learned potential PET-MAD (101 atoms): 1,609 s on 16 vCPUs (AMD EPYC).", "rev-vdW-DF2 search for a saddle and its ends in our DFT code, with the learned potential PET-MAD choosing the steps, 2 runs (101 atoms): 613 to 896 s each on 16 vCPUs (AMD EPYC).", "rev-vdW-DF2 relaxation of a slab in our DFT code (96 atoms): 26 s on 16 vCPUs (AMD EPYC).", "rev-vdW-DF2 single point on a slab in our DFT code, with a search for lower electronic states, 3 runs (96 to 101 atoms): 18 to 539 s each on 16 vCPUs (AMD EPYC).", "r²SCAN+rVV10 single point on a slab in our DFT code, with a search for lower electronic states, 2 runs (96 to 101 atoms): 173 to 214 s each on 16 vCPUs (AMD EPYC).", "optB88-vdW single point on a slab in our DFT code, with a search for lower electronic states, 2 runs (96 to 101 atoms): 42 to 74 s each on 16 vCPUs (AMD EPYC).", "RPBE single point on a slab in our DFT code, with a search for lower electronic states, 2 runs (96 to 101 atoms): 36 to 63 s each on 16 vCPUs (AMD EPYC).", "searches for saddles and their ends with a learned potential, and not DFT (101 atoms): 10 s on one shared H100.", "rev-vdW-DF2 force constants of an adsorbate by finite differences in our DFT code (101 atoms): 681 s on 16 vCPUs (AMD EPYC)."]}